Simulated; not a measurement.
{"material": "amorphous SiO₂/largely crystalline HfO₂ with an oxide layer of 75% Zr and 25% Sc", "family": "dipole layers between amorphous silica and largely crystalline hafnia", "design": {"dopant": "Zr", "codopant": "Sc", "share": 25}, "added_cations_1e14_per_cm2": {"Sc": 1.81, "Zr": 5.44}, "method": "Learned potentials made this structure. NEP89 quenched the two films, and PET-MAD relaxed them, and then, with every mass set to 25 u, melted the middle of the stack at 5000 K, held it at 3200 K for 4.5 ps, cooled it to 1400 K in 9 ps and then to 100 K, and relaxed it. r²SCAN at 500 eV (PAW, Γ point, dipole correction) then relaxed it for up to 12 steps, towards 0.12 eV/Å. Atoms tagged 0 stayed where the potentials put them, and those tagged 2 moved as one body. The undoped stacks' and crystalline oxides' values were calculated beforehand in the DFT code, with the same PAW files. A threshold shift is the vacuum step of a blank, which is the same stack with a layer of HfO₂, less this stack's.", "check_against_measurements": "This method missed its check: for six elements, differences between mean shifts were 0.32 V off, where 0.25 was allowed and predicting no change gives 0.44. That supports a large change's direction, and not its size. The other quantities are unchecked. Measured with Sc alone, in other stacks: −0.05 V for a whole film of its oxide, with fixed charge taken out (Adachi et al., ECS Transactions 11(4), 157, 2007). No measured shift was compared for Zr.", "limits": "There is no silicon channel, gate metal or fixed charge, and the layer was put at the interface by hand. The potentials have no explicit long-range electrostatics. PET-MAD's energies favour large dipoles more than r²SCAN's do, so it probably exaggerates differences between layers. The slab's free faces can set its gap. The melt's height is fixed by an assumed volume for each oxide, which the added thickness mostly repeats.", "note": "This is one small glass. Its step scatters from glass to glass by 0.6 to 1.2 V, depending on the layer, so only the mean of many is a prediction. A state's shares are as the DFT code divides it among the atoms, and another division would give other shares.", "zero_of_the_shifts": "The blank only adds HfO₂ to HfO₂, which should shift nothing, yet its vacuum step lies 0.26 ± 0.05 V from that of the stack with no layer, for an unknown cause. So the zero of these shifts is unsure by about that much, and those from the blank were mostly more negative than the measured ones. This layer's mean shift is negative from the blank and positive from the stack with no layer, so the calculation doesn't show which way it moves a threshold.", "threshold_shift_of_all_cells_V": {"mean": -0.095, "standard_error": 0.066, "cells": 127, "mean_from_the_stack_with_no_layer": 0.167}, "r2SCAN": {"vacuum_step_hafnia_less_silica_eV": -1.834, "slab_gap_eV": 4.253, "highest_filled_state_shares": {"O": 0.95, "Si": 0.0, "Hf": 0.04, "Zr": 0.01, "Sc": 0.0}, "lowest_empty_state_shares": {"O": 0.4, "Si": 0.0, "Hf": 0.57, "Zr": 0.03, "Sc": 0.0}, "threshold_shift_V": 1.086, "largest_force_left_eV_per_angstrom": 0.088, "dopants": {"Sc": {"effective_coordination_number": 4.78, "oxygen_bond_angstrom": 2.065, "share_of_its_oxygens_on_Si": 0.18, "share_of_its_oxygens_on_Hf": 0.45}, "Zr": {"effective_coordination_number": 5.61, "oxygen_bond_angstrom": 2.103, "share_of_its_oxygens_on_Si": 0.15, "share_of_its_oxygens_on_Hf": 0.74}}, "Si_O_Si_bridges": 45, "oxygens_on_one_Si": 6, "O_O_bonds": 0}, "structure_from_the_learned_potentials": {"cell_angstrom": [10.5, 10.5, 29.0], "elements": "O Si Si O Si Si O O O O O O O O Si Si O Si O O Si O Si O O O O O O O O O Si Si Si Si O Si O O O O O O O O O Si Si Si O O Si O Si Si Si O O Si O Si O O O O O O O O Si O O O O Hf O Hf Hf O O Hf O O Hf O O O O O O O O O Hf O O O O Hf Hf O Hf Hf Hf O O Hf O Hf O O Hf Hf Hf O Hf O Hf Hf O Hf O O O O O O O O O O O O Hf O O Hf O O Hf Hf O O O Zr O O O O Zr O Zr O O Zr O Zr Zr O Sc O O O O Sc O", "tags": "00111101010010011110101010000111100000111001111110000100010111100000100121211221211121122222111212121221122221222221121211111112212111122221121211111111111111111111111", "positions_angstrom": [[3.792, 8.636, 7.682], [7.759, 6.128, 5.949], [9.871, 1.143, 9.502], [5.522, 9.241, 12.471], [0.103, 8.662, 8.988], [1.436, 8.627, 11.818], [2.529, 9.743, 5.753], [4.16, 4.993, 9.845], [0.84, 8.974, 7.556], [9.616, 7.406, 8.869], [9.82, 1.981, 8.084], [0.315, 0.647, 6.064], [1.062, 8.349, 10.256], [5.934, 2.507, 5.658], [5.158, 8.145, 8.423], [6.136, 10.495, 13.273], [8.079, 3.387, 11.779], [3.154, 1.328, 9.057], [4.967, 0.791, 14.113], [5.305, 6.587, 8.041], [1.791, 0.962, 11.397], [7.894, 6.068, 7.56], [5.414, 5.221, 12.4], [7.062, 10.428, 5.613], [7.158, 3.398, 9.154], [6.581, 5.103, 5.501], [7.075, 1.338, 7.811], [5.059, 8.904, 5.376], [7.426, 7.683, 5.54], [5.027, 8.301, 10.042], [3.043, 8.4, 11.908], [5.352, 2.507, 10.366], [7.604, 4.232, 10.49], [0.003, 4.905, 6.088], [1.467, 10.311, 6.838], [2.9, 5.617, 5.882], [6.392, 8.9, 7.681], [5.436, 4.038, 5.966], [4.248, 4.028, 12.129], [4.871, 6.729, 12.3], [8.605, 1.32, 10.486], [0.161, 3.307, 5.935], [8.515, 2.015, 5.762], [6.484, 5.178, 11.176], [1.17, 10.194, 12.171], [0.637, 1.593, 10.425], [2.899, 2.836, 9.703], [8.256, 1.799, 12.004], [6.046, 2.179, 8.856], [7.073, 1.446, 6.192], [10.377, 5.223, 7.687], [4.625, 1.343, 8.39], [3.629, 8.592, 6.046], [8.821, 5.14, 9.921], [6.535, 8.962, 6.042], [9.963, 1.967, 6.464], [4.356, 5.309, 8.306], [2.488, 1.978, 12.44], [9.2, 5.596, 5.367], [4.095, 3.526, 10.574], [2.949, 0.384, 10.36], [4.608, 8.18, 11.633], [9.825, 10.053, 9.232], [1.372, 5.433, 5.414], [4.016, 4.548, 5.295], [2.956, 5.472, 7.507], [5.168, 4.098, 7.581], [2.117, 0.875, 7.911], [9.177, 1.587, 13.296], [3.246, 7.139, 5.474], [9.157, 5.873, 8.54], [6.85, 1.011, 12.267], [4.278, 7.442, 23.705], [1.11, 8.237, 16.267], [0.781, 10.256, 23.66], [6.102, 10.377, 19.51], [4.499, 9.094, 19.619], [0.78, 3.636, 22.17], [4.281, 8.888, 22.183], [0.508, 5.955, 15.148], [6.032, 5.051, 21.689], [2.561, 5.307, 19.604], [4.244, 6.029, 16.33], [4.548, 9.359, 16.575], [4.28, 3.635, 22.172], [9.394, 3.702, 18.112], [2.546, 1.423, 17.91], [6.032, 10.301, 21.699], [0.779, 5.002, 23.645], [7.778, 10.256, 23.66], [7.782, 5.003, 23.645], [2.53, 5.05, 21.689], [7.684, 3.995, 19.993], [0.678, 3.85, 16.39], [2.476, 0.098, 19.603], [7.778, 2.198, 23.701], [9.634, 9.059, 18.116], [7.778, 7.443, 23.704], [2.281, 9.308, 18.07], [6.029, 6.298, 23.275], [7.96, 7.825, 17.762], [4.278, 2.196, 23.703], [0.78, 8.89, 22.186], [9.534, 5.184, 19.6], [7.54, 2.811, 17.978], [2.531, 2.521, 21.888], [9.53, 7.775, 21.894], [7.78, 8.889, 22.184], [9.529, 10.302, 21.704], [6.112, 5.497, 19.56], [6.029, 7.775, 21.892], [2.529, 10.302, 21.701], [9.529, 6.296, 23.275], [9.528, 1.054, 23.284], [2.53, 6.298, 23.275], [0.806, 9.119, 20.108], [0.792, 7.836, 18.447], [0.78, 2.198, 23.7], [9.485, 10.435, 19.621], [6.029, 1.05, 23.282], [2.379, 6.61, 17.886], [3.452, 2.214, 14.173], [2.66, 4.02, 17.942], [4.202, 1.156, 19.901], [0.823, 3.863, 19.916], [7.927, 6.503, 19.498], [0.662, 1.131, 19.602], [9.529, 2.523, 21.89], [4.284, 10.254, 23.657], [4.271, 6.416, 19.602], [4.281, 5.002, 23.646], [4.152, 3.866, 20.072], [0.795, 6.405, 19.921], [7.639, 1.618, 16.347], [4.23, 7.757, 17.801], [9.531, 5.05, 21.688], [6.028, 2.522, 21.889], [7.778, 3.637, 22.171], [2.53, 7.776, 21.893], [10.442, 1.173, 16.919], [4.205, 2.603, 18.454], [2.53, 1.053, 23.283], [7.758, 9.228, 20.096], [0.78, 7.442, 23.704], [3.188, 4.107, 14.817], [5.838, 0.369, 16.183], [5.795, 4.04, 18.104], [0.577, 7.812, 12.914], [5.814, 1.37, 18.083], [8.057, 1.273, 19.288], [5.522, 4.528, 15.814], [6.882, 9.569, 17.662], [10.312, 7.858, 14.8], [7.542, 4.393, 16.32], [6.096, 6.956, 17.92], [1.347, 10.351, 16.346], [5.91, 4.861, 13.89], [2.193, 5.222, 16.092], [0.842, 2.702, 18.084], [2.338, 0.991, 15.128], [9.473, 5.074, 16.299], [9.845, 6.335, 17.858], [10.308, 9.894, 14.971], [8.596, 7.312, 15.865], [7.128, 10.18, 14.567], [8.986, 0.845, 15.077], [4.823, 2.547, 16.068]]}, "structure_after_r2SCAN": {"cell_angstrom": [10.5, 10.5, 29.0], "elements": "O Si Si O Si Si O O O O O O O O Si Si O Si O O Si O Si O O O O O O O O O Si Si Si Si O Si O O O O O O O O O Si Si Si O O Si O Si Si Si O O Si O Si O O O O O O O O Si O O O O Hf O Hf Hf O O Hf O O Hf O O O O O O O O O Hf O O O O Hf Hf O Hf Hf Hf O O Hf O Hf O O Hf Hf Hf O Hf O Hf Hf O Hf O O O O O O O O O O O O Hf O O Hf O O Hf Hf O O O Zr O O O O Zr O Zr O O Zr O Zr Zr O Sc O O O O Sc O", "tags": "00111101010010011110101010000111100000111001111110000100010111100000100121211221211121122222111212121221122221222221121211111112212111122221121211111111111111111111111", "positions_angstrom": [[3.792, 8.636, 7.682], [7.759, 6.128, 5.949], [9.846, 1.123, 9.47], [5.533, 9.159, 12.392], [0.089, 8.654, 8.959], [1.423, 8.604, 11.726], [2.529, 9.743, 5.753], [4.134, 4.985, 9.838], [0.84, 8.974, 7.556], [9.598, 7.404, 8.877], [9.82, 1.981, 8.084], [0.315, 0.647, 6.064], [1.121, 8.341, 10.158], [5.934, 2.507, 5.658], [5.158, 8.145, 8.423], [6.115, 10.445, 13.137], [8.015, 3.381, 11.749], [3.156, 1.319, 9.043], [4.931, 0.741, 13.943], [5.305, 6.587, 8.041], [1.753, 0.928, 11.333], [7.894, 6.068, 7.56], [5.382, 5.197, 12.33], [7.062, 10.428, 5.613], [7.145, 3.416, 9.115], [6.581, 5.103, 5.501], [7.075, 1.338, 7.811], [5.059, 8.904, 5.376], [7.426, 7.683, 5.54], [5.005, 8.279, 10.025], [3.019, 8.402, 11.896], [5.352, 2.52, 10.343], [7.583, 4.239, 10.452], [0.003, 4.905, 6.088], [1.467, 10.311, 6.838], [2.9, 5.617, 5.882], [6.392, 8.9, 7.681], [5.436, 4.038, 5.966], [4.237, 3.984, 12.097], [4.778, 6.676, 12.25], [8.561, 1.34, 10.405], [0.161, 3.307, 5.935], [8.515, 2.015, 5.762], [6.462, 5.2, 11.117], [1.13, 10.16, 12.099], [0.61, 1.573, 10.381], [2.884, 2.823, 9.67], [8.205, 1.788, 11.919], [6.042, 2.184, 8.838], [7.073, 1.446, 6.192], [10.377, 5.223, 7.687], [4.625, 1.343, 8.39], [3.629, 8.592, 6.046], [8.822, 5.136, 9.92], [6.535, 8.962, 6.042], [9.963, 1.967, 6.464], [4.356, 5.309, 8.306], [2.436, 1.98, 12.334], [9.2, 5.596, 5.367], [4.073, 3.509, 10.538], [2.944, 0.361, 10.334], [4.567, 8.133, 11.593], [9.796, 10.03, 9.229], [1.372, 5.433, 5.414], [4.016, 4.548, 5.295], [2.956, 5.472, 7.507], [5.168, 4.098, 7.581], [2.117, 0.875, 7.911], [9.138, 1.543, 13.186], [3.246, 7.139, 5.474], [9.157, 5.873, 8.54], [6.811, 0.97, 12.138], [4.101, 7.317, 23.426], [0.978, 8.088, 16.001], [0.604, 10.132, 23.382], [5.93, 10.258, 19.258], [4.32, 8.985, 19.404], [0.603, 3.512, 21.892], [4.104, 8.763, 21.904], [0.311, 5.848, 14.872], [5.855, 4.927, 21.41], [2.386, 5.184, 19.336], [4.058, 6.033, 16.094], [4.392, 9.305, 16.373], [4.102, 3.511, 21.894], [9.25, 3.569, 17.863], [2.39, 1.3, 17.658], [5.855, 10.177, 21.42], [0.602, 4.877, 23.366], [7.601, 10.131, 23.381], [7.605, 4.878, 23.367], [2.353, 4.926, 21.411], [7.507, 3.895, 19.718], [0.517, 3.768, 16.121], [2.306, -0.02, 19.333], [7.6, 2.073, 23.422], [9.46, 8.947, 17.834], [7.6, 7.318, 23.425], [2.135, 9.163, 17.818], [5.852, 6.173, 22.996], [7.793, 7.711, 17.495], [4.101, 2.071, 23.425], [0.603, 8.765, 21.907], [9.376, 5.064, 19.323], [7.368, 2.732, 17.768], [2.354, 2.397, 21.609], [9.353, 7.65, 21.615], [7.603, 8.764, 21.905], [9.352, 10.177, 21.425], [5.945, 5.428, 19.304], [5.852, 7.65, 21.614], [2.352, 10.178, 21.422], [9.352, 6.172, 22.997], [9.351, 0.93, 23.006], [2.352, 6.173, 22.996], [0.629, 9.001, 19.831], [0.606, 7.715, 18.179], [0.603, 2.074, 23.421], [9.309, 10.318, 19.35], [5.852, 0.926, 23.003], [2.187, 6.488, 17.643], [3.416, 2.157, 14.041], [2.501, 3.913, 17.662], [4.027, 1.039, 19.644], [0.666, 3.742, 19.644], [7.775, 6.392, 19.226], [0.482, 1.01, 19.301], [9.352, 2.398, 21.611], [4.107, 10.129, 23.378], [4.089, 6.308, 19.334], [4.104, 4.877, 23.367], [3.952, 3.741, 19.811], [0.614, 6.288, 19.662], [7.529, 1.524, 16.162], [4.037, 7.659, 17.534], [9.354, 4.926, 21.409], [5.851, 2.398, 21.61], [7.602, 3.512, 21.892], [2.353, 7.652, 21.614], [10.351, 1.062, 16.612], [4.029, 2.485, 18.197], [2.353, 0.928, 23.004], [7.588, 9.104, 19.826], [0.603, 7.318, 23.426], [3.124, 4.057, 14.679], [5.741, 0.286, 15.991], [5.592, 3.972, 17.875], [0.511, 7.736, 12.722], [5.677, 1.293, 17.877], [7.898, 1.165, 19.058], [5.346, 4.498, 15.673], [6.736, 9.479, 17.419], [10.14, 7.748, 14.547], [7.375, 4.305, 16.161], [5.922, 6.875, 17.674], [1.27, 10.216, 16.07], [5.91, 4.86, 13.808], [2.008, 5.173, 15.846], [0.687, 2.594, 17.798], [2.303, 0.88, 14.915], [9.296, 4.962, 16.023], [9.677, 6.218, 17.591], [10.217, 9.778, 14.733], [8.414, 7.204, 15.615], [7.084, 10.097, 14.421], [8.92, 0.751, 14.941], [4.71, 2.467, 15.882]]}, "run_times": ["melt and quench of 2 cells with the learned potential PET-MAD, 64 runs (167 atoms): 2,352 to 5,204 s each on 4 vCPUs (AMD EPYC, Intel Xeon).", "r²SCAN relaxation, 128 runs (167 atoms): 99 to 1,208 s each on 16 vCPUs (AMD EPYC, Intel Xeon).", "HSE06 single point, 4 runs (167 atoms): 460 to 646 s each on 16 vCPUs (AMD EPYC)."]}